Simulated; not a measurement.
{"formula": "NiCr5O9", "space_group": "P-3", "property": "band gap and magnetic moments under pressure", "method": {"name": "r²SCAN+U (U = 2.4 eV on Ni and 1 eV on Cr), from cells of slightly less and more volume with the shape and atoms relaxed, at 0 K", "program": "dft", "known_error": "In our tests of r²SCAN on nine mostly stiff crystals without moments, the gap's dE/d ln V was on average 1.0 eV from the measured one and its dE/dP 7 meV per GPa, though a soft crystal's error per GPa can be many times that, and those tests say nothing of a magnet's slopes."}, "notes": ["The remaining notes are on the crystal's structure and ground state.", "A non-collinear magnetic order, of which none was calculated, may be lower.", "In our tests on oxides, the gap in r²SCAN with a U missed measured ones by 0.5 eV on average, and was about as often too wide as too narrow.", "r²SCAN+U can choose the wrong magnetic order, or give one to a crystal that really has none."], "caution": "Some of these results are doubtful; see the notes after them.", "structure": {"cell": {"a": 4.961, "c": 13.616}, "sites": [["Ni", "2d", "1/3", "2/3", 0.0208], ["Cr", "2c", 0, 0, 0.1489], ["Cr", "2c", 0, 0, 0.3472], ["Cr", "2d", "1/3", "2/3", 0.3185], ["Cr", "2d", "1/3", "2/3", 0.5141], ["Cr", "2d", "1/3", "2/3", 0.822], ["O", "6g", 0.0007, 0.3039, 0.7502], ["O", "6g", 0.0305, 0.6835, 0.9123], ["O", "6g", 0.0274, 0.3612, 0.4164]], "relaxed_in": "r²SCAN+U (U = 2.4 eV on Ni and 1 eV on Cr)", "starting_structure": "a calculated one from the Open Quantum Materials Database"}, "values": {"gap_slope_with_pressure_meV_per_GPa": -4.2, "gap_slope_with_log_volume_eV": 0.94, "least_direct_gap_slope_with_log_volume_eV": 1.32, "log_moment_slope_with_log_volume": 0.28, "hydrostatic_bulk_modulus_GPa": 224}, "ground_state": {"method": "r²SCAN+U", "program": "dft", "energy_above_hull_meV_per_atom": 20, "band_gap_eV": 0.25, "magnetic_order": "antiferromagnetic"}, "notes_on_the_results": {"notes": ["With 1% less and more volume (steps of 0.01 in ln V), and the shape and atoms relaxed, in the same magnetic order, the pressure changes by +2.29 and −2.19 GPa, which is a bulk modulus of 224 GPa. Each 1% of volume changes a by 0.32% and c by 0.36%.", "The r²SCAN+U gap changes by −10 meV when squeezed and by +9 meV when stretched, so dE/d ln V is 0.94 eV and dE/dP is −4.2 meV per GPa.", "The least direct gap changes by −13 meV when squeezed and by +13 meV when stretched, so its dE/d ln V is 1.32 eV and its dE/dP is −5.9 meV per GPa.", "The integral of the spin density's size, which is 1.08 μB per atom, changes by −0.28% when squeezed and by +0.28% when stretched, so d ln m/d ln V is 0.28.", "Its elastic constants didn't settle whether the structure is mechanically stable, and these results are for it with its symmetry kept.", "A slope of under 1 eV in the volume is within the method's error, so even its sign is unsure."]}, "run_times": {"this_property": ["r²SCAN+U relaxation in a fixed cell, 5 runs (30 atoms, 144 k-points, spin-polarised): from 32 s (1 step) to 2.0 min (5 steps) on 16 vCPUs, summing to 5.6 min.", "r²SCAN+U single point with band energies, 3 runs (30 atoms, 144 k-points, bands at 100 k-points, spin-polarised): 58 s to 1.9 min each on 16 vCPUs, summing to 4.6 min.", "Together these used 2.7 vCPU-hours."]}}